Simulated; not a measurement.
{"formula": "Sn6SiO8", "space_group": "P6_3mc", "property": "electronic permittivity and Born charges", "method": {"name": "HSE06 perturbation theory, with the ions held, on the structure from r²SCAN", "program": "dft", "known_error": "In our tests of HSE06 on 19 crystals without moments, the electronic permittivity was typically 2% from the measured one, and at worst 35% too low."}, "notes": ["The indices and the reflectance, at normal incidence, hold well below the gap and above the vibrations, and the polarisability is by Clausius and Mossotti's relation. A single permittivity is a mean over directions, and the single index and the reflectance follow from the mean electronic permittivity. The principal indices are listed lowest first, and the birefringence is their spread.", "Tensors have x along a and y in the plane of a and b, and a Born tensor is that of the atom at its site's listed position, with a row for each direction of the field. An element's sites are numbered in the structure's order.", "The values leave out spin–orbit coupling.", "The remaining notes are on the crystal's structure and ground state.", "The gap in r²SCAN is typically 20 to 30% too narrow, by our tests."], "caution": "Some of these results are doubtful; see the notes after them.", "structure": {"cell": {"a": 7.321, "c": 11.847}, "sites": [["Sn", "6c", 0.1723, 0.8277, 0], ["Sn", "6c", 0.4941, 0.5059, 0.2424], ["Si", "2b", "1/3", "2/3", 0.499], ["O", "2b", "1/3", "2/3", 0.3601], ["O", "2b", "1/3", "2/3", 0.9782], ["O", "6c", 0.1933, 0.8067, 0.1744], ["O", "6c", 0.4559, 0.5441, 0.546]], "relaxed_in": "r²SCAN", "starting_structure": "a measured one from the Crystallography Open Database"}, "values": {"electronic_permittivity": 4.92, "refractive_index": 2.22, "principal_refractive_indices": [2.198, 2.228, 2.228], "birefringence": 0.03, "reflectance_below_the_gap": 0.143, "electronic_polarisability_Å3_per_formula_unit": 37.2, "electronic_permittivity_tensor": [[4.96, 0, 0], [0, 4.96, 0], [0, 0, 4.83]], "born_charges_e": [{"site": "Sn1", "mean": 2.75, "tensor": [[2.84, -0.28, 0.52], [-0.28, 2.51, -0.3], [0.36, -0.21, 2.91]]}, {"site": "Sn2", "mean": 2.82, "tensor": [[3.1, -0.73, 0.72], [-0.73, 2.26, -0.42], [0.55, -0.32, 3.1]]}, {"site": "Si", "mean": 4.06, "tensor": [[4.16, 0, 0], [0, 4.16, 0], [0, 0, 3.85]]}, {"site": "O1", "mean": -2.79, "tensor": [[-2.44, 0, 0], [0, -2.44, 0], [0, 0, -3.48]]}, {"site": "O2", "mean": -2.68, "tensor": [[-3.29, 0, 0], [0, -3.29, 0], [0, 0, -1.46]]}, {"site": "O3", "mean": -2.36, "tensor": [[-1.45, -1.04, -0.3], [-1.04, -2.64, 0.18], [-0.67, 0.39, -2.98]]}, {"site": "O4", "mean": -2.75, "tensor": [[-3.1, 0.53, -0.23], [0.53, -2.48, 0.13], [-0.26, 0.15, -2.66]]}]}, "ground_state": {"method": "r²SCAN", "program": "dft", "energy_above_hull_meV_per_atom": 45, "magnetic_order": "none"}, "notes_on_the_results": {"notes": ["The field's k-mesh was a little too coarse. So the response is corrected by two thirds of the change that r²SCAN shows from that mesh to a converged one, since HSE06's electronic permittivity changed by about that share in our tests. Uncorrected, its mean is 4.89.", "The structure's stability wasn't tested in HSE06. In r²SCAN a vibration at Γ is imaginary, at 90i cm⁻¹."]}, "run_times": {"this_property": ["HSE06 single point (30 atoms, 18 k-points): 81 s on 16 vCPUs (AMD EPYC).", "HSE06 DFPT permittivity and Born charges with their ground state (30 atoms, 18 k-points): 14 min on 16 vCPUs (AMD EPYC).", "r²SCAN DFPT permittivity and Born charges with their ground state, 2 runs (30 atoms): 66 s (18 k-points) and 10 min (48 k-points, 144-point k-mesh for the field's response in a reduced basis) on 16 vCPUs.", "Together these used 7.2 vCPU-hours."]}}